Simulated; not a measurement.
{"formula": "La3Ni2Zn", "space_group": "P2_1/c", "property": "relaxed structure and formation energy", "method": {"name": "r²SCAN", "program": "dft", "known_error": "On alloys and other crystals with few anions or none in our tests, it missed measured formation enthalpies by 0.05 eV per atom and volumes by 1.5% on average. Its competing phases and elements may have used any of our builds. Put on one zero, their energies agreed within 0.13 meV per atom in nine of ten, but about one magnetic run in fifty ended in another state."}, "notes": ["A learned potential took the relaxation's first steps, and DFT finished it. No distortion of lower symmetry was looked for, except any that an order of spins or orbitals brings, so the crystal may be unstable against one.", "The hull is built from a list of measured and predicted phases of these elements, in the same method. Most of those were relaxed by a learned potential and then loosely by DFT, which in a few left the potential's cell as it was.", "In our tests the cohesive energies of 22 transition metals missed by 0.4 eV per atom on average, and a compound carries its elements' errors in proportion.", "The states at the Fermi level are averaged over about 0.1 eV.", "A label such as La1 counts that element's sites, in the structure's order.", "The formation energy is relative to double hcp La, ferromagnetic fcc Ni and hcp Zn.", "Our list of phases has no other structure of this formula, so none was compared."], "structure": {"cell": {"a": 9.379, "b": 7.09, "c": 9.519, "beta": 119.12}, "sites": [["La", "4e", 0.0851, 0.1478, 0.4], ["La", "4e", 0.2639, 0.5437, 0.6784], ["La", "4e", 0.3208, 0.0221, 0.8082], ["Ni", "4e", 0.1047, 0.7286, 0.9244], ["Ni", "4e", 0.4283, 0.241, 0.5943], ["Zn", "4e", 0.4111, 0.6326, 0.0477]], "relaxed_in": "r²SCAN", "before_relaxation": {"source": "a calculated one from the Alexandria database", "space_group": "P2_1/c", "cell": {"a": 9.362, "b": 7.106, "c": 9.588, "beta": 118.72}, "sites": [["La", "4e", 0.0834, 0.1513, 0.4036], ["La", "4e", 0.2637, 0.5368, 0.6836], ["La", "4e", 0.3199, 0.0209, 0.8118], ["Ni", "4e", 0.0975, 0.7385, 0.9192], ["Ni", "4e", 0.4295, 0.2384, 0.5985], ["Zn", "4e", 0.4069, 0.6383, 0.0496]]}}, "values": {"formation_energy_eV_per_atom": -0.265, "energy_above_hull_meV_per_atom": 24, "cohesive_energy_eV_per_atom": 4.03, "band_gap_eV": 0.0, "states_at_fermi_level_per_eV_per_atom": 0.74, "unenhanced_sommerfeld_coefficient_mJ_per_K2_per_mol_of_atoms": 1.75, "density_g_per_cm3": 7.2, "volume_Å3_per_atom": 23.04, "magnetic_order": "none", "dimensions_of_bonding": 3, "is_polar": false, "nearest_neighbours_Å": {"Ni–Zn": 2.58, "La–Ni": 2.68}, "neighbours": {"La1": "4 Ni at 2.68 to 3.03 Å, 1 Zn at 3.33 Å and 7 La at 3.52 to 3.70 Å", "La2": "3 Ni (1 at 2.68, 1 at 2.97 and 1 at 2.98 Å), 3 Zn (2 at 3.15 and 1 at 3.22 Å) and 7 La at 3.54 to 3.85 Å [2 more Ni at 3.58 to 3.82 Å]", "La3": "6 Ni at 2.87 to 3.79 Å, 3 Zn (1 at 3.18, 1 at 3.29 and 1 at 3.42 Å) and 8 La at 3.52 to 3.85 Å", "Ni1": "1 Zn at 2.61 Å and 5 La (4 at 2.68 to 3.03 and 1 at 3.44 Å)", "Ni2": "3 Zn (1 at 2.58, 1 at 2.68 and 1 at 3.11 Å) and 6 La at 2.87 to 3.09 Å", "Zn": "4 Ni (3 at 2.58 to 2.68 and 1 at 3.11 Å), 1 Zn at 2.94 Å and 7 La at 3.15 to 3.42 Å"}, "lowest_mixture_of_other_formulas": [{"formula": "LaNi", "space_group": "Cmcm", "share_of_atoms": 0.44, "formation_energy_eV_per_atom": -0.264, "structure_is_from": "the Materials Project"}, {"formula": "La11Ni4Zn9", "space_group": "Cmmm", "share_of_atoms": 0.425, "formation_energy_eV_per_atom": -0.332, "structure_is_from": "Alexandria"}, {"formula": "La12Ni6Zn", "space_group": "Im-3", "share_of_atoms": 0.135, "formation_energy_eV_per_atom": -0.232, "structure_is_from": "Alexandria"}], "energy_above_that_mixture_meV_per_atom": 24}, "notes_on_the_results": {"notes": ["No lower state came from starting with parallel or opposed spins."]}, "run_times": {"relaxation_and_ground_state": ["The learned potential PET-OMat, first guess at the structure, which DFT may not use (24 atoms): 8 s on 4 vCPUs (AMD EPYC).", "r²SCAN single point, 14 runs: from 21 s (24 atoms, 24 k-points, spin-polarised) to 1.8 min (48 atoms, 32 k-points, spin-polarised, light settings) on 16 vCPUs, summing to 13 min.", "r²SCAN relaxation (24 atoms, 80 k-points, 7 steps): 67 s on 16 vCPUs (Intel Xeon).", "r²SCAN single point with band energies (24 atoms, 90 k-points, bands at 136 k-points): 83 s on 16 vCPUs (Intel Xeon).", "Together these used 4.1 vCPU-hours."]}}